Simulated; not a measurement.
{"formula": "MnAg2Zn4", "space_group": "Cmmm", "property": "electric field gradients and quadrupole couplings", "method": {"name": "r²SCAN", "program": "dft", "known_error": "In our tests on 74 crystals, none a known magnet or with a U, 83 quadrupole couplings lay typically 10% from the measured ones, but small ones can be far off, and in four salts with nearly degenerate d orbitals Fe's Mössbauer splittings were mostly 1.6 to 3 times too large."}, "notes": ["The gradients are for atoms at rest. Vzz is the tensor's principal value of largest size. A coupling is the size of eQVzz/h, for the isotope's tabulated quadrupole moment Q (Stone, IAEA, INDC(NDS)-0833, 2021). A site's number counts its element's sites in the structure's order.", "The gradients are those of the magnetic state, whose order, uneven filling of the orbitals or slight distortion can give a site a gradient or an asymmetry that the structure's symmetry forbids. Where it makes a site's atoms differ, the largest is given. An NQR line leaves out the hyperfine field of that order, which would split it.", "The remaining notes are on the crystal's structure and ground state.", "r²SCAN can give a metal moments that are too large, or that the real one lacks, and can choose the wrong order."], "caution": "Some of these results are doubtful; see the notes after them.", "values": {"sites": {"Mn": {"Vzz_1e21_V_per_m2": 1.04, "asymmetry": 0.16, "Vzz_axis": "along b", "isotope": "55Mn", "quadrupole_coupling_size_MHz": 8.33, "highest_NQR_line_MHz": 2.49}, "Ag": {"Vzz_1e21_V_per_m2": -2.44, "asymmetry": 0.39}, "Zn1": {"Vzz_1e21_V_per_m2": -0.66, "asymmetry": 0.46, "isotope": "67Zn", "quadrupole_coupling_size_MHz": 1.94, "highest_NQR_line_MHz": 0.561}, "Zn2": {"Vzz_1e21_V_per_m2": -0.76, "asymmetry": 0.45, "isotope": "67Zn", "quadrupole_coupling_size_MHz": 2.24, "highest_NQR_line_MHz": 0.647}}}, "structure": {"cell": {"a": 2.831, "b": 27.046, "c": 2.794}, "sites": [["Mn", "2a", 0, 0, 0], ["Ag", "4j", 0, 0.2958, 0.5], ["Zn", "4i", 0, 0.133, 0], ["Zn", "4j", 0, 0.4325, 0.5]], "relaxed_in": "r²SCAN", "starting_structure": "a calculated one from the Alexandria database"}, "ground_state": {"method": "r²SCAN", "program": "dft", "energy_above_hull_meV_per_atom": 62, "magnetic_order": "ferromagnetic", "kind_of_order_is_decided_in_this_method": false}, "notes_on_the_results": {"notes": ["At Mn, a coarser mesh of k-points changes the gradient by 7%.", "By Löwdin's projections, Mn's d orbitals hold 5.75 electrons, and dxy + dx²−y² − (dxz + dyz)/2 − dz² is −0.05, with z along the axis of Vzz. These counts move charge from anions to cations, so they compare only between sites with like neighbours, and to about 0.03 electron. A positive imbalance makes Vzz more positive, but uneven p orbitals, which aren't counted, often outweigh it.", "At Ag, Zn1 and Zn2, a coarser mesh of k-points may change the gradient by up to a quarter, or by 0.04 × 10²¹ V/m² where it is small.", "The remaining notes are on the crystal's structure and ground state.", "The magnetic order is undecided, since the lowest states are too close to rank with confidence."]}, "run_times": {"this_property": ["r²SCAN single point with electric field gradients, 2 runs (7 atoms, spin-polarised): 84 s (1,824 k-points) and 3.0 min (3,510 k-points) on 16 vCPUs (Intel Xeon).", "r²SCAN single point (7 atoms, 1,120 k-points, spin-polarised): 2.0 min on 16 vCPUs (Intel Xeon).", "Together these used 1.7 vCPU-hours."]}}